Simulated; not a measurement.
{"step": "BH2F* → BHF* + H*", "face": "Rh(211)", "about": "Part of a network of reactions for the thermal atomic layer deposition of Rh on itself. The slab was cut from the crystal at rev-vdW-DF2's lattice (a = 3.811 Å), and is 8.4 Å thick, with its lowest 50% of atoms held. It has (111) terraces three atoms wide, between (100) steps. In rev-vdW-DF2's tests of this slab with Cl, CO and an adatom, a finer k-mesh than the energies' moved an energy of adsorption by up to 0.02 eV (1.3%), a wider cell (where the site was the same) by 0.006 eV (0.4%), and more held layers by 0.03 eV (1.7%), where the percentages are of those energies' mean size. The clean slab has no moment in rev-vdW-DF2, but r²SCAN+rVV10 has a magnetic state that is 2 meV an atom lower, which isn't used.", "method": "Plane-wave PAW DFT in our DFT code. rev-vdW-DF2 made the structures and vibrations, from starts that learned potentials proposed, and r²SCAN+rVV10, optB88-vdW and RPBE are single points on those structures. optB88-vdW is close kin to rev-vdW-DF2, so their agreement shows little, and RPBE has no dispersion, so it binds large fragments too weakly. A star marks what is adsorbed. Each fragment is alone in its cell on a clean face, where a film that grows is crowded and rough. Energies are electronic, with no zero-point energy unless they say so. The slab is Rh72, with its lowest 36 atoms held, in a cell of 1.07 nm² by 25 Å, with a dipole correction. Its k-mesh is 2×2 shifted for structures and 3×3 for energies, which are extrapolated from a Gaussian smearing of 0.2 eV. Each energy had a search for lower electronic states. rev-vdW-DF2's also tested for a magnet, and the other methods have spin only where it found one. Wavenumbers are with the slab held still, so by the reduced mass the stretch of a bond to one of its atoms is too low, by up to about half where that atom is much the lighter. Reactants and products are each at their lowest found, and apart, from runs that aren't among those timed here. Free molecules and solids were relaxed in rev-vdW-DF2 too, in cells and meshes of their own, and each method has one cutoff for them and the slab. Atoms count as bonded within 1.22 times the sum of their covalent radii plus 0.1 Å, and hollows of different stacking aren't told apart.", "search": "The learned potential PET-MAD began 18 scans and 40 guesses with the bonds half made, and refined the lowest. DFT tried 1 of the lowest paths, and a lower one may exist. Moves between sites and conformers are taken to be faster than the step. One calculator jumped between all these structures, which is the likely cause of any warning on its trajectory's energy.", "known_errors": ["Against 15 barriers of small molecules on Ru, Rh, Ir and NiAl, derived from measurements (three are those of functionals that match molecular beams, one of them RPBE), the mean absolute error was 0.41 eV (46% of the mean size) in rev-vdW-DF2, 0.50 (55%) in r²SCAN+rVV10, 0.35 (39%) in optB88-vdW and 0.16 (18%) in RPBE. On average rev-vdW-DF2 put the 7 from the gas 0.56 eV (77%) too low, the 5 splittings on the surface 0.29 eV (31%) too low and the 3 recombinations 0.28 eV (22%) too high. In rev-vdW-DF2, 29 differences between them of over 0.2 eV (0.87 on average) were 58% off, and 86% had the right sign. So rev-vdW-DF2 missed our pass mark (0.2 eV and 25%, with differences under 50% off and 85% right in sign). RPBE met it. Trends between faces are barely tested. No measured case had a halogen, a precursor or a large ligand, or was on Mo or a silicide.", "A random 162 steps were searched again on PET-MAD alone, about three times as hard and from another seed. In rev-vdW-DF2 its top was over 0.1 eV lower (about 14% of a typical barrier) in 24, and that much higher in 11. Only 10 of the lower ones were converged saddles that lead to the products, and those were at most 0.5 eV lower.", "As a test of the program alone, VASP made r²SCAN+rVV10 single points on the same structures for 1099 steps of smaller fragments without spin. Its barriers differed from our DFT code's by a mean 0.004 eV (0.6% of their mean size), and by at most 0.03."], "outcome": "The top is a saddle that was converged on DFT's forces, with a negative curvature along its mode. DFT relaxations from its two sides gave the structures before and after it. Those could stop at 0.05 eV/Å, so either may be a shelf and no true minimum.", "top_above_the_reactants_eV": {"rev-vdW-DF2": 0.03, "r²SCAN+rVV10": 0.01, "optB88-vdW": 0.04, "RPBE": 0.03, "range": "0.03 eV, of values near zero (0.03 eV without RPBE)"}, "top_above_the_free_molecule_eV": {"rev-vdW-DF2": -2.05, "r²SCAN+rVV10": -2.42, "optB88-vdW": -1.89, "RPBE": -1.52, "range": "0.90 eV, 46% of their mean size (0.53 eV without RPBE)", "signs": "agree"}, "reaction_energy_eV": {"rev-vdW-DF2": 0.5, "r²SCAN+rVV10": 0.59, "optB88-vdW": 0.42, "RPBE": 0.48, "range": "0.17 eV, 34% of their mean size (0.17 eV without RPBE)", "signs": "agree"}, "rates": {"about": "By transition-state theory, at kT/h over the highest in free energy of the top and the two sides, with no tunnelling, diffusion or count of equivalent paths. Where two fragments meet, a constant is per site, and is to be multiplied by both coverages. The adsorbate's atoms vibrate harmonically on a rigid slab, with imaginary modes and those under 50 cm⁻¹ raised to that, which understates the entropy of what is loosely bound.", "°C": [200, 300, 400], "backward": "In every method its free energy only falls, so it's at the theory's ceiling of kT/h, about 1e13 per s."}, "in_rev-vdW-DF2": {"apart": {"BH2F*": "B to 2 Rh; H to 1 Rh (×2)", "BHF*": "B to 2 Rh", "H*": "H to 2 Rh"}, "along_the_path": {"before": {"eV_against_the_top_on_the_structures_mesh": -0.02, "parting_B1–H3_Å": 1.46, "bonded": "B to 2 Rh; H to 1 Rh (×2)"}, "top": {"eV_against_the_top_on_the_structures_mesh": 0.0, "parting_B1–H3_Å": 1.79, "bonded": "B to 2 Rh; H to 1 Rh (×2)"}, "after": {"eV_against_the_top_on_the_structures_mesh": -0.98, "parting_B1–H3_Å": 3.09, "bonded": "B to 4 Rh; H to 2 Rh (×2)"}}, "at_the_top": {"bonds_to_the_slab_Å": {"B1–Rh(s)": [2.05, 2.06], "H2–Rh(s)": [1.65], "H3–Rh(s)": [1.61]}, "own_bonds_Å": {"B1–F4": 1.32}, "bader_charge_e": 0.07, "bader_charges_e": {"B1": 1.19, "H2": -0.18, "H3": -0.1, "F4": -0.83}, "work_function_eV": {"clean": 5.15, "with_it": 5.3}, "d_band_centre_of_the_bonded_atoms_when_clean_eV": -1.59, "largest_move_of_a_slab_atom_Å": 0.09, "wavenumbers_cm-1": "311i 42 134 277 301 408 431 477 772 1275 1802 1912", "structure_Å": "B1 0.00 0.00 1.44; H2 -1.50 0.12 1.71; H3 0.65 -1.65 1.67; F4 0.58 0.64 2.44; Rh(s) 0.59 -1.41 0.08; Rh(s) -1.51 0.31 0.07"}}, "notes": ["Past the top further bonds part, to give BF* + 2 H*, so the path doesn't end at the equation's products, and any backward rate follows only from detailed balance. ", "No barrier was sought between the gas and its adsorbed state.", "In rev-vdW-DF2, r²SCAN+rVV10, optB88-vdW, RPBE the top lies below the reactants or the products, so the barrier is only the rise to the higher of those."], "run_times": ["a search for a fragment's poses with the learned potential PET-MAD (76 atoms): 268 s on 16 vCPUs (Intel Xeon).", "a search for a step's saddles with the learned potential PET-MAD (76 atoms): 781 s on 16 vCPUs (AMD EPYC).", "rev-vdW-DF2 search for a saddle and its ends in our DFT code, with the learned potential PET-MAD choosing the steps (76 atoms): 1,797 s on 16 vCPUs (Intel Xeon).", "rev-vdW-DF2 relaxation of a slab in our DFT code (72 atoms): 34 s on 16 vCPUs (AMD EPYC).", "rev-vdW-DF2 single point on a slab in our DFT code, with a search for lower electronic states, 3 runs (72 to 76 atoms): 25 to 586 s each on 16 vCPUs (AMD EPYC).", "r²SCAN+rVV10 single point on a slab in our DFT code, with a search for lower electronic states, 2 runs (72 to 76 atoms): 122 to 164 s each on 16 vCPUs (AMD EPYC).", "optB88-vdW single point on a slab in our DFT code, with a search for lower electronic states, 2 runs (72 to 76 atoms): 38 to 158 s each on 16 vCPUs (AMD EPYC, Intel Xeon).", "RPBE single point on a slab in our DFT code, with a search for lower electronic states, 2 runs (72 to 76 atoms): 29 to 83 s each on 16 vCPUs (AMD EPYC, Intel Xeon).", "rev-vdW-DF2 force constants of an adsorbate by finite differences in our DFT code (76 atoms): 849 s on 16 vCPUs (Intel Xeon)."]}